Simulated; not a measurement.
{"series": "Splitting the dimer of Zn(OiPr)Z, in the gas", "what_changes": "the ligand Z", "about": "These values are gathered from the members' own records, and the series may have further members that aren't given here. A pair of members is compared in the methods that have both. The methods disagree on it if two put it in opposite orders, each by more than any stated margin, and it's otherwise too close to tell if one is within that margin. Signs are counted likewise. A percentage is null where the mean size is within the margin. Agreement between methods doesn't show that they're right.", "quantities": [{"quantity": "the reaction's enthalpy at 298 K, in kJ/mol", "methods_and_checks": ["Single points, in Gaussian bases, on PBE0-D3(BJ) structures, with shared vibrational and spin–orbit terms. CCSD(T) is in a triple-zeta basis, with MP2's correction to quadruple zeta. A member may never have been made. The check that follows covers only the members that are marked as within it. On 20 measured enthalpies of splitting dimers (halides of Li, Na, K, Al, Ga, In, Sn and Fe, and Al2Me6), ωB97M-V is off by a mean of 5 kJ/mol (3.1%), and passes the marks that were set beforehand."], "members": [{"member": "ZnH(OiPr) (Z = H)", "note": "The dimer is bridged by 2 OiPr.", "ωB97M-V": 166.8, "PBE0-D3(BJ)": 160.9, "r²SCAN-D4": 164.9, "ωB97M(2)": 169.8, "CCSD(T)": 184.8}, {"member": "ZnMe(OiPr) (Z = Me)", "note": "The dimer is bridged by 2 OiPr.", "ωB97M-V": 156.1, "PBE0-D3(BJ)": 149.0, "r²SCAN-D4": 151.5, "ωB97M(2)": 156.9, "CCSD(T)": 171.4}, {"member": "ZnCl(OiPr) (Z = Cl)", "note": "The dimer is bridged by 2 OiPr.", "ωB97M-V": 190.9, "PBE0-D3(BJ)": 184.8, "r²SCAN-D4": 185.5, "ωB97M(2)": 193.1, "CCSD(T)": 208.5}, {"member": "Zn(OiPr)2 (Z = OiPr, isopropoxo)", "note": "The dimer is bridged by 2 OiPr.", "ωB97M-V": 178.9, "PBE0-D3(BJ)": 170.8, "r²SCAN-D4": 169.3, "ωB97M(2)": 178.6}], "agreement": {"margin": 4.0, "all methods": {"on_each_member's_sign": {"agree": 4, "disagree": 0}, "on_each_pair's_order": {"agree": 6, "disagree": 0}}, "PBE0-D3(BJ) against ωB97M-V": {"on_each_member's_sign": {"agree": 4, "disagree": 0}, "on_each_pair's_order": {"agree": 6, "disagree": 0}, "mean_difference": -6.8, "mean_absolute_difference_as_percent_of_the_mean_size": 3.9, "mean_absolute_difference_in_changes_between_members_as_percent_of_their_mean_size": 6.5}, "r²SCAN-D4 against ωB97M-V": {"on_each_member's_sign": {"agree": 4, "disagree": 0}, "on_each_pair's_order": {"agree": 6, "disagree": 0}, "mean_difference": -5.38, "mean_absolute_difference_as_percent_of_the_mean_size": 3.1, "mean_absolute_difference_in_changes_between_members_as_percent_of_their_mean_size": 20.5}, "ωB97M(2) against ωB97M-V": {"on_each_member's_sign": {"agree": 4, "disagree": 0}, "on_each_pair's_order": {"agree": 6, "disagree": 0}, "mean_difference": 1.42, "mean_absolute_difference_as_percent_of_the_mean_size": 0.9, "mean_absolute_difference_in_changes_between_members_as_percent_of_their_mean_size": 9.7}, "CCSD(T) against ωB97M-V": {"on_each_member's_sign": {"agree": 3, "disagree": 0}, "on_each_pair's_order": {"agree": 3, "disagree": 0}, "mean_difference": 17.0, "mean_absolute_difference_as_percent_of_the_mean_size": 9.9, "mean_absolute_difference_in_changes_between_members_as_percent_of_their_mean_size": 7.8}}}]}